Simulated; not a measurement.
{"formula": "La3Y4In4", "space_group": "Immm", "property": "relaxed structure and formation energy", "method": {"name": "r²SCAN", "program": "dft", "known_error": "On alloys and other crystals with few anions or none in our tests, it missed measured formation enthalpies by 0.05 eV per atom and volumes by 1.5% on average. Its competing phases and elements may have used any of our builds. Put on one zero, their energies agreed within 0.13 meV per atom in nine of ten, but about one magnetic run in fifty ended in another state."}, "notes": ["A learned potential took the relaxation's first steps, and DFT finished it. No distortion of lower symmetry was looked for, except any that an order of spins or orbitals brings, so the crystal may be unstable against one.", "The hull is built from a list of measured and predicted phases of these elements, in the same method. Most of those were relaxed by a learned potential and then loosely by DFT, which in a few left the potential's cell as it was.", "In our tests the cohesive energies of 22 transition metals missed by 0.4 eV per atom on average, and a compound carries its elements' errors in proportion.", "The states at the Fermi level are averaged over about 0.1 eV.", "A label such as La1 counts that element's sites, in the structure's order.", "The formation energy is relative to double hcp La, hcp Y (ferromagnetic in r²SCAN, unlike the real metal; the moments lower that metal by about 40 meV per Y atom) and tetragonal In.", "Our list of phases has no other structure of this formula, so none was compared."], "caution": "Some of these results are doubtful; see the notes after them.", "values": {"formation_energy_eV_per_atom": -0.451, "energy_above_hull_meV_per_atom": 90, "cohesive_energy_eV_per_atom": 3.89, "band_gap_eV": 0.0, "states_at_fermi_level_per_eV_per_atom": 0.65, "unenhanced_sommerfeld_coefficient_mJ_per_K2_per_mol_of_atoms": 1.53, "density_g_per_cm3": 5.76, "volume_Å3_per_atom": 32.29, "magnetic_order": "ferromagnetic", "kind_of_order_is_decided_in_this_method": true, "net_moment_μB_per_formula_unit": 2.45, "dimensions_of_bonding": 3, "is_polar": false, "nearest_neighbours_Å": {"In–In": 3.04, "Y–In": 3.08, "La–In": 3.5}, "neighbours": {"La1": "6 In (2 at 3.60 and 4 at 3.65 Å) and 8 Y at 4.23 Å", "La2": "6 In (4 at 3.50 and 2 at 3.90 Å), 6 Y (4 at 3.64 and 2 at 4.05 Å) and 1 La at 3.84 Å", "Y": "4 In (1 at 3.08, 2 at 3.11 and 1 at 3.14 Å), 3 Y (1 at 3.45 and 2 at 3.71 Å) and 5 La (2 at 3.64, 1 at 4.05 and 2 at 4.23 Å)", "In1": "1 In at 3.04 Å, 2 Y at 3.08 Å and 6 La (4 at 3.50 and 2 at 3.65 Å)", "In2": "6 Y (4 at 3.11 and 2 at 3.14 Å) and 3 La (1 at 3.60 and 2 at 3.90 Å)"}, "lowest_mixture_of_other_formulas": [{"formula": "Y3In2", "space_group": "I4/mcm", "share_of_atoms": 0.606, "formation_energy_eV_per_atom": -0.592, "structure_is_by_analogy": true}, {"formula": "La3In", "space_group": "P6_3/mmc", "share_of_atoms": 0.212, "formation_energy_eV_per_atom": -0.392, "structure_is_by_analogy": true}, {"formula": "La5In3", "space_group": "I4/mcm", "share_of_atoms": 0.182, "formation_energy_eV_per_atom": -0.547, "structure_is_by_analogy": true}], "energy_above_that_mixture_meV_per_atom": 90}, "structure": {"cell": {"a": 5.003, "b": 8.338, "c": 17.029}, "sites": [["La", "2a", 0, 0, 0], ["La", "4j", 0.5, 0, 0.3872], ["Y", "8l", 0, 0.2928, 0.3276], ["In", "4h", 0, 0.182, 0.5], ["In", "4i", 0, 0, 0.2116]], "relaxed_in": "r²SCAN", "before_relaxation": {"source": "a calculated one from the Alexandria database", "space_group": "Immm", "cell": {"a": 5.261, "b": 7.572, "c": 17.438}, "sites": [["La", "2a", 0, 0, 0], ["La", "4j", 0.5, 0, 0.3915], ["Y", "8l", 0, 0.2765, 0.3237], ["In", "4h", 0, 0.1984, 0.5], ["In", "4i", 0, 0, 0.1896]]}}, "notes_on_the_results": {"notes": ["The La₃In in the mixture lies 6 meV per atom below a measured form, which is in space group Pm-3m (COD 1538828).", "DFT often gives a metal weak moments that the real one lacks, so this one's may not be real."]}, "run_times": {"relaxation_and_ground_state": ["The learned potential PET-MAD, first guess at the structure, which DFT may not use (11 atoms): 12 s on 4 vCPUs (Intel Xeon).", "r²SCAN single point, 9 runs (11 atoms): from 19 s (96 k-points, light settings) to 2.2 min (96 k-points, spin-polarised, light settings) on 4 vCPUs (Intel Xeon), summing to 8.6 min.", "r²SCAN single point, 11 runs (spin-polarised): from 9 s (11 atoms, 128 k-points, light settings) to 40 s (22 atoms, 120 k-points) on 16 vCPUs, summing to 4.3 min.", "r²SCAN relaxation, 3 runs (spin-polarised): from 13 s (11 atoms, 135 k-points, 2 steps) to 1.7 min (22 atoms, 64 k-points, 5 steps) on 16 vCPUs, summing to 2.5 min.", "r²SCAN single point with band energies (11 atoms, 240 k-points, bands at 136 k-points, spin-polarised): 30 s on 16 vCPUs (AMD EPYC).", "Together these used 2.5 vCPU-hours."]}}